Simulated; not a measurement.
{"formula": "Cu3Sn", "space_group": "Pmmn", "property": "vacancy", "of": {"defect": "Sn vacancy", "ends_as": "Cu on Sn's site beside a vacancy of Cu", "charge": 0}, "method": {"name": "r²SCAN supercell, relaxed in a fixed cell", "program": "dft", "known_error": "In 25 pure metals the vacancy's energy was 0.3 eV from the measured one on average and up to 1.1 eV off; no alloy or metallic compound was checked, and of magnetic compounds only two oxides, whose O vacancies were 0.3 and 0.9 eV too high."}, "notes": ["It is in a supercell of 64 atoms that repeats every 10.2 Å.", "The values leave out spin–orbit coupling.", "The remaining notes are on the crystal's structure and ground state.", "r²SCAN puts grey tin, the reference for Sn, about 0.1 eV per atom too far below white tin, the metal (against the real difference in Mehl et al., arXiv:2010.07168). So a metal's formation energy can be about 0.1 eV too high for each Sn atom, as our fit to measured intermetallics also finds, with a wide scatter. That changes its energy above the hull only where elemental Sn is a competing phase."], "caution": "Some of these results are doubtful; see the notes after them.", "structure": {"origin_choice": 2, "cell": {"a": 4.288, "b": 5.46, "c": 4.792}, "sites": [["Cu", "2a", 0.25, 0.25, 0.201], ["Cu", "4e", 0.25, 0.503, 0.6553], ["Sn", "2b", 0.25, 0.75, 0.1578]], "relaxed_in": "r²SCAN", "starting_structure": "a calculated one from the Materials Project"}, "values": {"formation_energy_with_its_atom_put_in_its_element_eV": 0.84, "the_same_with_no_atom_moved_eV": 1.87, "element_as": "grey Sn (space group Fd-3m)", "change_of_net_moment_muB": 0.0}, "ground_state": {"method": "r²SCAN", "program": "dft", "energy_above_hull_meV_per_atom": 32, "magnetic_order": "none"}, "notes_on_the_results": {"notes": ["Relaxing moves the nearest atoms: 12 Cu by 0.06 to 2.66 Å inwards. One Cu atom moves into the empty site and leaves its own, so the defect is an antisite beside a vacancy of Cu. The distances that shorten by 0.4 Å or more, to under 3.6 Å, are 1 Cu–Cu from 3.94 to 2.59 Å, 1 Cu–Cu from 3.78 to 2.59 Å, 1 Cu–Cu from 5.10 to 2.61 Å, 1 Cu–Cu from 4.79 to 2.62 Å, 1 Cu–Cu from 4.29 to 2.62 Å, 1 Cu–Cu from 4.69 to 2.64 Å and 1 more, which may include new bonds.", "The final run's finer k-points raised the vacancy's energy by 0.13 eV, which is included. A learned potential (PET-OMat) gave DFT its first guess. It also pushed the atoms around this vacancy to look for other minima, and the lowest that it reached in that way led DFT to the form that counts. Such a search can miss a still lower one. Also relaxed: the same site from its first guess, 0.74 eV higher (its largest move is Cu's 0.15 Å). That comparison is only on the relaxation's coarser k-points.", "The crystal lies above a mixture that has elemental Sn, so Sn's chemical potential in it may be above the element's, which would raise the energy by as much.", "The remaining notes are on the crystal's structure and ground state.", "Another structure of this formula, one from the Materials Project in space group P6_3/mmc, lies 5 meV per atom below the crystal."]}, "run_times": {"this_property": ["The learned potential PET-OMat, relaxations of a supercell with a vacancy (63 atoms, 1 defect position): 32 s on 16 vCPUs (AMD EPYC).", "r²SCAN relaxation in a fixed cell, 3 runs (3×3×3 k-mesh, 4 steps): from 93 s (63 atoms) to 2.6 min (64 atoms) on 16 vCPUs (AMD EPYC), summing to 5.9 min.", "r²SCAN single point, 3 runs (63 atoms): from 2.9 min (3×3×3 k-mesh, spin-polarised) to 10 min (189 k-points) on 16 vCPUs, summing to 16 min.", "r²SCAN single point (63 atoms, 3×3×3 k-mesh, spin-polarised): 7 s on one H100 GPU.", "r²SCAN single point, 4 runs: from 13 s (8 atoms, 216 k-points) to 5.1 min (63 atoms, 3×3×3 k-mesh, spin-polarised) on 4 vCPUs (Intel Xeon), summing to 8.8 min.", "Together these used 6.6 vCPU-hours and 7 s of an H100.", "Its runs, timed or not, include those on the perfect crystal, but not any shared ones behind its element's energy."]}}